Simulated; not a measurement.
{"series": "O₂ molecules in amorphous InGaZnO₄", "what_changes": "the site", "about": "These values are gathered from the members' own records, and the series may have further members that aren't given here. A pair of members is compared in the methods that have both. The methods disagree on it if two put it in opposite orders, each by more than any stated margin, and it's otherwise too close to tell if one is within that margin. Signs are counted likewise. A percentage is null where the mean size is within the margin. Agreement between methods doesn't show that they're right.", "quantities": [{"quantity": "the barrier of the lowest hop found at charge 0 (O₂ moves to another place), in eV", "methods_and_checks": ["Plane-wave PAW DFT in our DFT code, in periodic amorphous cells of about 72 metal atoms that a learned potential quenched and r²SCAN relaxed. r²SCAN found the structures, and the hybrids are single points there. DD-PBE0 has 1/ε∞ of exact exchange, and HISS is a double range-separated hybrid. Each site is an O that was chosen beside its cell's widest void. \"HSE06, relaxed\" is no single point, but has each structure converged again in HSE06. At each charge DFT relaxed starting structures about the site. Where a first round of those gave a form of the wanted sort, with an even number of electrons, a learned potential proposed more. The lowest form of that sort was taken, which needn't be the lowest in the cell. Where hops were searched, it then settled, step by step, into any lower minimum that it reaches with its charge kept, either over less than 0.2 eV or, if that minimum is no hop away, by a way no higher than its lowest hop. The film wasn't annealed about it. The two added O stay bonded: as a molecule at 0, a superoxide at −1 and a peroxide at −2. Unlike other even forms, the molecule was relaxed with spin, as a triplet, and has to keep at least 1.4 of its spin of 2 on its own atoms. Two separate added O may lie lower, and so may the charge −4, as two oxide ions. The first starts lay within about 3.5 Å of the chosen O, and were followed wherever they relaxed to. No dispersion correction was added, which would lower a molecule's energy in the film. Its turning and rattling are treated as harmonic vibrations, which is crude in a wide void. A hop moves the defect by over 1.5 Å, or changes which anions are bonded to each other. It keeps its charge all the way, and in r²SCAN has a barrier back of at least 0.15 eV. Ways on which the charge leaves for a band weren't aimed at, and don't count. A hop may only cross the void that it's in, and leaving that can take several times as much, so the lowest doesn't show how mobile it is. It starts beside its cell's widest void, so the barriers to leaving that are probably higher than those between narrower places. Only the triplet's moves to other voids were aimed at, and at most sites only to those in which the molecule has at least 1.6 of its spin. That shuts out narrow voids, and any where it shares its spin with the film's O. A way counts if it keeps 1.4 at every minimum, though it may have less at a saddle. Splitting, or bonding to the film's O as a singlet, may be easier. A hop's barrier is r²SCAN's highest saddle over the start, with no zero-point energy or correction for images. Where it has several, those within 0.1 eV of that one were tested too, and some lower ones, as where its prefactor is large. Its rate adds the waiting time over any of them that lengthens the wait by a quarter or more in some method. An untested one may still be the slowest. A rate is along that one way, and counts no time in any minimum but the start. A hop's end may fall further. A single hop may be undone, so these aren't the activation energies of diffusion. A hop is a site's lowest of its sort in r²SCAN, even where the defect would sooner ionise. A site has no value where none of that sort was converged, and may have none where its search suggests a lower one, so those that have one needn't be typical. Nor has it one in a method in which the hop is shallow, with a filled level at its start or a counted saddle over the conduction edge or within 0.3 eV of it. Of a site's hops that end with the same sort of bonds among anions, only the lowest counts, and none does where a lower way was left unjoined. At 14 sites of seven such defects in two compositions, r²SCAN's search was repeated with about twice the starts and paths. Two, of F and Cl in an O's place, found lower starts and hadn't ended. Of the others' 14 lowest barriers, eight stayed within 0.05 eV, and six fell, by 3 to 23%, so a lower hop is often missed. Converged again in cells four times as large, in r²SCAN at the lower cutoff, 13 barriers moved by 0.06 eV (root mean square; 4% of their mean), and one of them by about 20%. Another, which moves 26 atoms, didn't converge there. At the same structures, 94 r²SCAN barriers, none of them O₂'s, differed in VASP by 0.05 eV (root mean square; 4% of their mean), and the oxide ion's by 9%. Against the RPA at the same structures, 131 barriers of F, Cl, N₂ and the oxide ion differed by 8% in r²SCAN, 4% in HSE06, 5% in DD-PBE0 and 14% in HISS (root mean squares, over their mean of 1.3 eV). These defects' prefactors weren't tested, and nor was the harmonic approximation. We know of no measured barrier or rate that is surely this defect's, so these values are unchecked."], "members": [{"member": "cell 1, site 133", "note": "With electrons at the conduction edge, in some method it may sooner change its charge.", "r²SCAN": 3.27, "HSE06": 3.34, "DD-PBE0": 3.3, "HISS": 3.22, "HSE06, relaxed": 3.31}, {"member": "cell 2, site 86", "note": "With electrons at the conduction edge, in some method it may sooner change its charge.", "r²SCAN": 1.38, "HSE06": 1.51, "DD-PBE0": 1.52, "HISS": 1.57, "HSE06, relaxed": 1.49}, {"member": "cell 3, site 118", "note": "Its defect led to a lower form of the cell. With electrons at the conduction edge, in some method it may sooner change its charge.", "r²SCAN": 0.46, "HSE06": 0.56, "DD-PBE0": 0.58, "HISS": 0.69}, {"member": "cell 4, site 75", "note": "With electrons at the conduction edge, in some method it may sooner change its charge.", "r²SCAN": 1.81, "HSE06": 2.16, "DD-PBE0": 2.19, "HISS": 2.35, "HSE06, relaxed": 2.14}, {"member": "cell 5, site 86", "note": "With electrons at the conduction edge, in some method it may sooner change its charge.", "r²SCAN": 1.37, "HSE06": 1.54, "DD-PBE0": 1.57, "HISS": 1.74, "HSE06, relaxed": 1.49}, {"member": "cell 7, site 95", "note": "With electrons at the conduction edge, in some method it may sooner change its charge.", "r²SCAN": 1.81, "HSE06": 1.92, "DD-PBE0": 1.93, "HISS": 1.97, "HSE06, relaxed": 1.9}, {"member": "cell 8, site 85", "note": "With electrons at the conduction edge, in some method it may sooner change its charge.", "r²SCAN": 0.97, "HSE06": 0.96, "DD-PBE0": 0.96, "HISS": 0.96, "HSE06, relaxed": 0.92}], "agreement": {"margin": 0.05, "all methods": {"on_each_member's_sign": {"agree": 7, "disagree": 0}, "on_each_pair's_order": {"agree": 19, "disagree": 0, "too_close_to_tell": 2}}, "HSE06 against r²SCAN": {"on_each_member's_sign": {"agree": 7, "disagree": 0}, "on_each_pair's_order": {"agree": 19, "disagree": 0, "too_close_to_tell": 2}, "mean_difference": 0.131, "mean_absolute_difference_as_percent_of_the_mean_size": 8.5, "mean_absolute_difference_in_changes_between_members_as_percent_of_their_mean_size": 12.4}, "DD-PBE0 against r²SCAN": {"on_each_member's_sign": {"agree": 7, "disagree": 0}, "on_each_pair's_order": {"agree": 19, "disagree": 0, "too_close_to_tell": 2}, "mean_difference": 0.14, "mean_absolute_difference_as_percent_of_the_mean_size": 9.0, "mean_absolute_difference_in_changes_between_members_as_percent_of_their_mean_size": 14.5}, "HISS against r²SCAN": {"on_each_member's_sign": {"agree": 7, "disagree": 0}, "on_each_pair's_order": {"agree": 19, "disagree": 0, "too_close_to_tell": 2}, "mean_difference": 0.204, "mean_absolute_difference_as_percent_of_the_mean_size": 14.0, "mean_absolute_difference_in_changes_between_members_as_percent_of_their_mean_size": 24.6}, "HSE06, relaxed against r²SCAN": {"on_each_member's_sign": {"agree": 6, "disagree": 0}, "on_each_pair's_order": {"agree": 13, "disagree": 0, "too_close_to_tell": 2}, "mean_difference": 0.107, "mean_absolute_difference_as_percent_of_the_mean_size": 7.0, "mean_absolute_difference_in_changes_between_members_as_percent_of_their_mean_size": 16.3}}}, {"quantity": "the level (0/−2) from the conduction edge, in eV", "methods_and_checks": ["Plane-wave PAW DFT in our DFT code, in periodic amorphous cells of about 72 metal atoms that a learned potential quenched and r²SCAN relaxed. r²SCAN found the structures, and the hybrids are single points there. DD-PBE0 has 1/ε∞ of exact exchange, and HISS is a double range-separated hybrid. Each site is an O that was chosen beside its cell's widest void. \"HSE06, relaxed\" is no single point, but has each structure converged again in HSE06. At each charge DFT relaxed starting structures about the site. Where a first round of those gave a form of the wanted sort, with an even number of electrons, a learned potential proposed more. The lowest form of that sort was taken, which needn't be the lowest in the cell. Where hops were searched, it then settled, step by step, into any lower minimum that it reaches with its charge kept, either over less than 0.2 eV or, if that minimum is no hop away, by a way no higher than its lowest hop. The film wasn't annealed about it. The two added O stay bonded: as a molecule at 0, a superoxide at −1 and a peroxide at −2. Unlike other even forms, the molecule was relaxed with spin, as a triplet, and has to keep at least 1.4 of its spin of 2 on its own atoms. Two separate added O may lie lower, and so may the charge −4, as two oxide ions. The first starts lay within about 3.5 Å of the chosen O, and were followed wherever they relaxed to. No dispersion correction was added, which would lower a molecule's energy in the film. Its turning and rattling are treated as harmonic vibrations, which is crude in a wide void. A formation energy has the Fermi level at the same method's conduction edge, counts O from ½O₂ at rest, and has Kumagai and Oba's correction for a charge's images. A level (q/q′) is the Fermi level at which those charges' lowest forms tie. Unless they say otherwise, levels are counted from the same method's conduction edge in the perfect cell, with its atoms at rest, so a positive one is in the band. The valence edge is that cell's highest filled level, and a level under it means that the holes would rather be in the band. Two charges' forms may lie at different places, and what is calculated from both then includes the energy of that move. A site that has no such form, as one that traps nothing, has no value. At 30 sites of ten such defects in three compositions, r²SCAN's search was repeated with up to twice the starts and other random shakes. Of their 55 forms, 51 kept their energy within 0.05 eV. The other four differed by 0.3 to 0.5 eV (20 to 35% of r²SCAN's mean gap), two each way, so a search can miss a lower form. In cells four times as large, relaxed again in r²SCAN at the lower cutoff and with no new search, 55 formation energies moved by 0.13 eV, and 39 levels by 0.12 (root mean squares; both about 9% of that gap). Those of charged added O, of two holes and of two trapped electrons moved by up to 0.5. At the same structures, 16 r²SCAN levels differed in VASP by 0.04 eV, and 47 formation energies by 0.08 (root mean squares; 3 and 6% of that gap). From each method's conduction edge, 27 two-electron levels of added O, and of N, F or Cl in an O's place, lay on average 0.60 eV higher in r²SCAN than in the RPA with G₀W₀'s edge, and 0.42 higher in HSE06 (20 and 14% of G₀W₀'s gap). DD-PBE0's and HISS's differed from the RPA's by 2 and 4% of it (root mean squares). No energy or level of this defect in an amorphous film was compared with a measurement, so those and their trends with composition are unchecked. We found no sound measured energy of a peroxide of In, Ga or Zn. In crystals, the enthalpies of making Li₂O₂, SrO₂ and BaO₂ from their metals' oxides and O₂ were compared with measured ones, at 298 K and with r²SCAN's harmonic modes. HSE06's were too high by 0.29 eV for each added O (a root mean square; 49% of their size), which misses our bar of 0.2 eV, DD-PBE0's by 49%, HISS's by 41% and r²SCAN's by 27%. HSE06's changes between metals were off by 17% of the measured changes, within our bar of 50%. HSE06's gap of amorphous InGaZnO₄ is 21% under measured ones, and DD-PBE0's and HISS's are 8 to 9% over."], "members": [{"member": "cell 1, site 133", "note": "Its charges' forms lie 2.4 Å apart.", "r²SCAN": -0.29, "HSE06": -0.38, "DD-PBE0": -0.79, "HISS": -0.83, "HSE06, relaxed": -0.44}, {"member": "cell 2, site 86", "note": "Its charges' forms lie 3.8 Å apart.", "r²SCAN": -0.38, "HSE06": -0.6, "DD-PBE0": -1.02, "HISS": -1.13, "HSE06, relaxed": -0.62}, {"member": "cell 3, site 118", "note": "Its defect led to a lower form of the cell.", "r²SCAN": -0.56, "HSE06": -0.69, "DD-PBE0": -1.08, "HISS": -1.03, "HSE06, relaxed": -0.73}, {"member": "cell 4, site 75", "note": "Its charges' forms lie 3.1 Å apart.", "r²SCAN": -0.18, "HSE06": -0.33, "DD-PBE0": -0.73, "HISS": -0.72, "HSE06, relaxed": -0.36}, {"member": "cell 5, site 86", "note": "Its charges' forms lie 4.8 Å apart.", "r²SCAN": -0.51, "HSE06": -0.79, "DD-PBE0": -1.2, "HISS": -1.26, "HSE06, relaxed": -0.81}, {"member": "cell 6, site 111", "r²SCAN": -0.35, "HSE06": -0.62, "DD-PBE0": -1.03, "HISS": -1.12, "HSE06, relaxed": -0.65}, {"member": "cell 7, site 95", "r²SCAN": -0.43, "HSE06": -0.62, "DD-PBE0": -1.02, "HISS": -1.01}, {"member": "cell 8, site 85", "note": "Its charges' forms lie 2.4 Å apart.", "r²SCAN": -0.52, "HSE06": -0.77, "DD-PBE0": -1.18, "HISS": -1.22, "HSE06, relaxed": -0.81}], "agreement": {"margin": 0.05, "all methods": {"on_each_member's_sign": {"agree": 8, "disagree": 0}, "on_each_pair's_order": {"agree": 18, "disagree": 3, "too_close_to_tell": 7}}, "HSE06 against r²SCAN": {"on_each_member's_sign": {"agree": 8, "disagree": 0}, "on_each_pair's_order": {"agree": 21, "disagree": 0, "too_close_to_tell": 7}, "mean_difference": -0.198, "mean_absolute_difference_as_percent_of_the_mean_size": 49.1, "mean_absolute_difference_in_changes_between_members_as_percent_of_their_mean_size": 54.4}, "DD-PBE0 against r²SCAN": {"on_each_member's_sign": {"agree": 8, "disagree": 0}, "on_each_pair's_order": {"agree": 21, "disagree": 0, "too_close_to_tell": 7}, "mean_difference": -0.604, "mean_absolute_difference_as_percent_of_the_mean_size": 150.0, "mean_absolute_difference_in_changes_between_members_as_percent_of_their_mean_size": 57.8}, "HISS against r²SCAN": {"on_each_member's_sign": {"agree": 8, "disagree": 0}, "on_each_pair's_order": {"agree": 19, "disagree": 3, "too_close_to_tell": 6}, "mean_difference": -0.637, "mean_absolute_difference_as_percent_of_the_mean_size": 158.4, "mean_absolute_difference_in_changes_between_members_as_percent_of_their_mean_size": 89.9}, "HSE06, relaxed against r²SCAN": {"on_each_member's_sign": {"agree": 7, "disagree": 0}, "on_each_pair's_order": {"agree": 17, "disagree": 0, "too_close_to_tell": 4}, "mean_difference": -0.233, "mean_absolute_difference_as_percent_of_the_mean_size": 58.4, "mean_absolute_difference_in_changes_between_members_as_percent_of_their_mean_size": 46.6}}}, {"quantity": "the level (0/−1) from the conduction edge, in eV", "methods_and_checks": ["Plane-wave PAW DFT in our DFT code, in periodic amorphous cells of about 72 metal atoms that a learned potential quenched and r²SCAN relaxed. r²SCAN found the structures, and the hybrids are single points there. DD-PBE0 has 1/ε∞ of exact exchange, and HISS is a double range-separated hybrid. Each site is an O that was chosen beside its cell's widest void. \"HSE06, relaxed\" is no single point, but has each structure converged again in HSE06. At each charge DFT relaxed starting structures about the site. Where a first round of those gave a form of the wanted sort, with an even number of electrons, a learned potential proposed more. The lowest form of that sort was taken, which needn't be the lowest in the cell. Where hops were searched, it then settled, step by step, into any lower minimum that it reaches with its charge kept, either over less than 0.2 eV or, if that minimum is no hop away, by a way no higher than its lowest hop. The film wasn't annealed about it. The two added O stay bonded: as a molecule at 0, a superoxide at −1 and a peroxide at −2. Unlike other even forms, the molecule was relaxed with spin, as a triplet, and has to keep at least 1.4 of its spin of 2 on its own atoms. Two separate added O may lie lower, and so may the charge −4, as two oxide ions. The first starts lay within about 3.5 Å of the chosen O, and were followed wherever they relaxed to. No dispersion correction was added, which would lower a molecule's energy in the film. Its turning and rattling are treated as harmonic vibrations, which is crude in a wide void. A formation energy has the Fermi level at the same method's conduction edge, counts O from ½O₂ at rest, and has Kumagai and Oba's correction for a charge's images. A level (q/q′) is the Fermi level at which those charges' lowest forms tie. Unless they say otherwise, levels are counted from the same method's conduction edge in the perfect cell, with its atoms at rest, so a positive one is in the band. The valence edge is that cell's highest filled level, and a level under it means that the holes would rather be in the band. Two charges' forms may lie at different places, and what is calculated from both then includes the energy of that move. A site that has no such form, as one that traps nothing, has no value. At 30 sites of ten such defects in three compositions, r²SCAN's search was repeated with up to twice the starts and other random shakes. Of their 55 forms, 51 kept their energy within 0.05 eV. The other four differed by 0.3 to 0.5 eV (20 to 35% of r²SCAN's mean gap), two each way, so a search can miss a lower form. In cells four times as large, relaxed again in r²SCAN at the lower cutoff and with no new search, 55 formation energies moved by 0.13 eV, and 39 levels by 0.12 (root mean squares; both about 9% of that gap). Those of charged added O, of two holes and of two trapped electrons moved by up to 0.5. At the same structures, 16 r²SCAN levels differed in VASP by 0.04 eV, and 47 formation energies by 0.08 (root mean squares; 3 and 6% of that gap). From each method's conduction edge, 27 two-electron levels of added O, and of N, F or Cl in an O's place, lay on average 0.60 eV higher in r²SCAN than in the RPA with G₀W₀'s edge, and 0.42 higher in HSE06 (20 and 14% of G₀W₀'s gap). DD-PBE0's and HISS's differed from the RPA's by 2 and 4% of it (root mean squares). No energy or level of this defect in an amorphous film was compared with a measurement, so those and their trends with composition are unchecked. We found no sound measured energy of a peroxide of In, Ga or Zn. In crystals, the enthalpies of making Li₂O₂, SrO₂ and BaO₂ from their metals' oxides and O₂ were compared with measured ones, at 298 K and with r²SCAN's harmonic modes. HSE06's were too high by 0.29 eV for each added O (a root mean square; 49% of their size), which misses our bar of 0.2 eV, DD-PBE0's by 49%, HISS's by 41% and r²SCAN's by 27%. HSE06's changes between metals were off by 17% of the measured changes, within our bar of 50%. HSE06's gap of amorphous InGaZnO₄ is 21% under measured ones, and DD-PBE0's and HISS's are 8 to 9% over."], "members": [{"member": "cell 1, site 133", "note": "Its charges' forms lie 2.3 Å apart.", "r²SCAN": -0.3, "HSE06": -0.37, "DD-PBE0": -0.79, "HISS": -0.86, "HSE06, relaxed": -0.41}, {"member": "cell 2, site 86", "note": "Its charges' forms lie 6.5 Å apart.", "r²SCAN": -0.8, "HSE06": -1.06, "DD-PBE0": -1.5, "HISS": -1.61, "HSE06, relaxed": -1.08}, {"member": "cell 3, site 118", "note": "Its defect led to a lower form of the cell.", "r²SCAN": -0.46, "HSE06": -0.64, "DD-PBE0": -1.05, "HISS": -1.08, "HSE06, relaxed": -0.67}, {"member": "cell 4, site 75", "r²SCAN": -0.02, "HSE06": -0.18, "DD-PBE0": -0.59, "HISS": -0.62, "HSE06, relaxed": -0.21}, {"member": "cell 5, site 86", "r²SCAN": -0.68, "HSE06": -0.93, "DD-PBE0": -1.33, "HISS": -1.35}, {"member": "cell 6, site 111", "r²SCAN": -0.54, "HSE06": -0.82, "DD-PBE0": -1.23, "HISS": -1.33, "HSE06, relaxed": -0.85}, {"member": "cell 7, site 95", "r²SCAN": -0.75, "HSE06": -1.0, "DD-PBE0": -1.4, "HISS": -1.43, "HSE06, relaxed": -1.04}, {"member": "cell 8, site 85", "r²SCAN": -0.95, "HSE06": -1.26, "DD-PBE0": -1.69, "HISS": -1.77, "HSE06, relaxed": -1.29}], "agreement": {"margin": 0.05, "all methods": {"on_each_member's_sign": {"agree": 7, "disagree": 0, "too_close_to_tell": 1}, "on_each_pair's_order": {"agree": 26, "disagree": 0, "too_close_to_tell": 2}}, "HSE06 against r²SCAN": {"on_each_member's_sign": {"agree": 7, "disagree": 0, "too_close_to_tell": 1}, "on_each_pair's_order": {"agree": 27, "disagree": 0, "too_close_to_tell": 1}, "mean_difference": -0.22, "mean_absolute_difference_as_percent_of_the_mean_size": 39.1, "mean_absolute_difference_in_changes_between_members_as_percent_of_their_mean_size": 25.1}, "DD-PBE0 against r²SCAN": {"on_each_member's_sign": {"agree": 7, "disagree": 0, "too_close_to_tell": 1}, "on_each_pair's_order": {"agree": 27, "disagree": 0, "too_close_to_tell": 1}, "mean_difference": -0.635, "mean_absolute_difference_as_percent_of_the_mean_size": 112.9, "mean_absolute_difference_in_changes_between_members_as_percent_of_their_mean_size": 26.9}, "HISS against r²SCAN": {"on_each_member's_sign": {"agree": 7, "disagree": 0, "too_close_to_tell": 1}, "on_each_pair's_order": {"agree": 26, "disagree": 0, "too_close_to_tell": 2}, "mean_difference": -0.694, "mean_absolute_difference_as_percent_of_the_mean_size": 123.3, "mean_absolute_difference_in_changes_between_members_as_percent_of_their_mean_size": 33.8}, "HSE06, relaxed against r²SCAN": {"on_each_member's_sign": {"agree": 6, "disagree": 0, "too_close_to_tell": 1}, "on_each_pair's_order": {"agree": 20, "disagree": 0, "too_close_to_tell": 1}, "mean_difference": -0.247, "mean_absolute_difference_as_percent_of_the_mean_size": 45.3, "mean_absolute_difference_in_changes_between_members_as_percent_of_their_mean_size": 24.8}}}, {"quantity": "the level (−1/−2) from the conduction edge, in eV", "methods_and_checks": ["Plane-wave PAW DFT in our DFT code, in periodic amorphous cells of about 72 metal atoms that a learned potential quenched and r²SCAN relaxed. r²SCAN found the structures, and the hybrids are single points there. DD-PBE0 has 1/ε∞ of exact exchange, and HISS is a double range-separated hybrid. Each site is an O that was chosen beside its cell's widest void. \"HSE06, relaxed\" is no single point, but has each structure converged again in HSE06. At each charge DFT relaxed starting structures about the site. Where a first round of those gave a form of the wanted sort, with an even number of electrons, a learned potential proposed more. The lowest form of that sort was taken, which needn't be the lowest in the cell. Where hops were searched, it then settled, step by step, into any lower minimum that it reaches with its charge kept, either over less than 0.2 eV or, if that minimum is no hop away, by a way no higher than its lowest hop. The film wasn't annealed about it. The two added O stay bonded: as a molecule at 0, a superoxide at −1 and a peroxide at −2. Unlike other even forms, the molecule was relaxed with spin, as a triplet, and has to keep at least 1.4 of its spin of 2 on its own atoms. Two separate added O may lie lower, and so may the charge −4, as two oxide ions. The first starts lay within about 3.5 Å of the chosen O, and were followed wherever they relaxed to. No dispersion correction was added, which would lower a molecule's energy in the film. Its turning and rattling are treated as harmonic vibrations, which is crude in a wide void. A formation energy has the Fermi level at the same method's conduction edge, counts O from ½O₂ at rest, and has Kumagai and Oba's correction for a charge's images. A level (q/q′) is the Fermi level at which those charges' lowest forms tie. Unless they say otherwise, levels are counted from the same method's conduction edge in the perfect cell, with its atoms at rest, so a positive one is in the band. The valence edge is that cell's highest filled level, and a level under it means that the holes would rather be in the band. Two charges' forms may lie at different places, and what is calculated from both then includes the energy of that move. A site that has no such form, as one that traps nothing, has no value. At 30 sites of ten such defects in three compositions, r²SCAN's search was repeated with up to twice the starts and other random shakes. Of their 55 forms, 51 kept their energy within 0.05 eV. The other four differed by 0.3 to 0.5 eV (20 to 35% of r²SCAN's mean gap), two each way, so a search can miss a lower form. In cells four times as large, relaxed again in r²SCAN at the lower cutoff and with no new search, 55 formation energies moved by 0.13 eV, and 39 levels by 0.12 (root mean squares; both about 9% of that gap). Those of charged added O, of two holes and of two trapped electrons moved by up to 0.5. At the same structures, 16 r²SCAN levels differed in VASP by 0.04 eV, and 47 formation energies by 0.08 (root mean squares; 3 and 6% of that gap). From each method's conduction edge, 27 two-electron levels of added O, and of N, F or Cl in an O's place, lay on average 0.60 eV higher in r²SCAN than in the RPA with G₀W₀'s edge, and 0.42 higher in HSE06 (20 and 14% of G₀W₀'s gap). DD-PBE0's and HISS's differed from the RPA's by 2 and 4% of it (root mean squares). No energy or level of this defect in an amorphous film was compared with a measurement, so those and their trends with composition are unchecked. We found no sound measured energy of a peroxide of In, Ga or Zn. In crystals, the enthalpies of making Li₂O₂, SrO₂ and BaO₂ from their metals' oxides and O₂ were compared with measured ones, at 298 K and with r²SCAN's harmonic modes. HSE06's were too high by 0.29 eV for each added O (a root mean square; 49% of their size), which misses our bar of 0.2 eV, DD-PBE0's by 49%, HISS's by 41% and r²SCAN's by 27%. HSE06's changes between metals were off by 17% of the measured changes, within our bar of 50%. HSE06's gap of amorphous InGaZnO₄ is 21% under measured ones, and DD-PBE0's and HISS's are 8 to 9% over."], "members": [{"member": "cell 1, site 133", "r²SCAN": -0.28, "HSE06": -0.39, "DD-PBE0": -0.79, "HISS": -0.8, "HSE06, relaxed": -0.47}, {"member": "cell 2, site 86", "note": "Its charges' forms lie 3.6 Å apart.", "r²SCAN": 0.05, "HSE06": -0.14, "DD-PBE0": -0.54, "HISS": -0.64, "HSE06, relaxed": -0.16}, {"member": "cell 3, site 118", "note": "Its defect led to a lower form of the cell.", "r²SCAN": -0.66, "HSE06": -0.73, "DD-PBE0": -1.1, "HISS": -0.98, "HSE06, relaxed": -0.78}, {"member": "cell 4, site 75", "note": "Its charges' forms lie 2.2 Å apart.", "r²SCAN": -0.33, "HSE06": -0.47, "DD-PBE0": -0.87, "HISS": -0.81, "HSE06, relaxed": -0.5}, {"member": "cell 5, site 86", "note": "Its charges' forms lie 4.8 Å apart.", "r²SCAN": -0.35, "HSE06": -0.64, "DD-PBE0": -1.07, "HISS": -1.16}, {"member": "cell 6, site 111", "r²SCAN": -0.16, "HSE06": -0.42, "DD-PBE0": -0.83, "HISS": -0.91, "HSE06, relaxed": -0.45}, {"member": "cell 7, site 95", "r²SCAN": -0.1, "HSE06": -0.25, "DD-PBE0": -0.64, "HISS": -0.59}, {"member": "cell 8, site 85", "r²SCAN": -0.1, "HSE06": -0.28, "DD-PBE0": -0.67, "HISS": -0.68, "HSE06, relaxed": -0.32}], "agreement": {"margin": 0.05, "all methods": {"on_each_member's_sign": {"agree": 7, "disagree": 0, "too_close_to_tell": 1}, "on_each_pair's_order": {"agree": 20, "disagree": 3, "too_close_to_tell": 5}}, "HSE06 against r²SCAN": {"on_each_member's_sign": {"agree": 7, "disagree": 0, "too_close_to_tell": 1}, "on_each_pair's_order": {"agree": 23, "disagree": 0, "too_close_to_tell": 5}, "mean_difference": -0.174, "mean_absolute_difference_as_percent_of_the_mean_size": 68.5, "mean_absolute_difference_in_changes_between_members_as_percent_of_their_mean_size": 35.1}, "DD-PBE0 against r²SCAN": {"on_each_member's_sign": {"agree": 7, "disagree": 0, "too_close_to_tell": 1}, "on_each_pair's_order": {"agree": 22, "disagree": 0, "too_close_to_tell": 6}, "mean_difference": -0.573, "mean_absolute_difference_as_percent_of_the_mean_size": 225.6, "mean_absolute_difference_in_changes_between_members_as_percent_of_their_mean_size": 41.8}, "HISS against r²SCAN": {"on_each_member's_sign": {"agree": 7, "disagree": 0, "too_close_to_tell": 1}, "on_each_pair's_order": {"agree": 20, "disagree": 3, "too_close_to_tell": 5}, "mean_difference": -0.58, "mean_absolute_difference_as_percent_of_the_mean_size": 228.6, "mean_absolute_difference_in_changes_between_members_as_percent_of_their_mean_size": 77.4}, "HSE06, relaxed against r²SCAN": {"on_each_member's_sign": {"agree": 5, "disagree": 0, "too_close_to_tell": 1}, "on_each_pair's_order": {"agree": 12, "disagree": 0, "too_close_to_tell": 3}, "mean_difference": -0.2, "mean_absolute_difference_as_percent_of_the_mean_size": 75.9, "mean_absolute_difference_in_changes_between_members_as_percent_of_their_mean_size": 23.4}}}, {"quantity": "the correlation energy U, which is the second electron's level less the first's, in eV", "methods_and_checks": ["Plane-wave PAW DFT in our DFT code, in periodic amorphous cells of about 72 metal atoms that a learned potential quenched and r²SCAN relaxed. r²SCAN found the structures, and the hybrids are single points there. DD-PBE0 has 1/ε∞ of exact exchange, and HISS is a double range-separated hybrid. Each site is an O that was chosen beside its cell's widest void. \"HSE06, relaxed\" is no single point, but has each structure converged again in HSE06. At each charge DFT relaxed starting structures about the site. Where a first round of those gave a form of the wanted sort, with an even number of electrons, a learned potential proposed more. The lowest form of that sort was taken, which needn't be the lowest in the cell. Where hops were searched, it then settled, step by step, into any lower minimum that it reaches with its charge kept, either over less than 0.2 eV or, if that minimum is no hop away, by a way no higher than its lowest hop. The film wasn't annealed about it. The two added O stay bonded: as a molecule at 0, a superoxide at −1 and a peroxide at −2. Unlike other even forms, the molecule was relaxed with spin, as a triplet, and has to keep at least 1.4 of its spin of 2 on its own atoms. Two separate added O may lie lower, and so may the charge −4, as two oxide ions. The first starts lay within about 3.5 Å of the chosen O, and were followed wherever they relaxed to. No dispersion correction was added, which would lower a molecule's energy in the film. Its turning and rattling are treated as harmonic vibrations, which is crude in a wide void. A formation energy has the Fermi level at the same method's conduction edge, counts O from ½O₂ at rest, and has Kumagai and Oba's correction for a charge's images. A level (q/q′) is the Fermi level at which those charges' lowest forms tie. Unless they say otherwise, levels are counted from the same method's conduction edge in the perfect cell, with its atoms at rest, so a positive one is in the band. The valence edge is that cell's highest filled level, and a level under it means that the holes would rather be in the band. Two charges' forms may lie at different places, and what is calculated from both then includes the energy of that move. A site that has no such form, as one that traps nothing, has no value. At 30 sites of ten such defects in three compositions, r²SCAN's search was repeated with up to twice the starts and other random shakes. Of their 55 forms, 51 kept their energy within 0.05 eV. The other four differed by 0.3 to 0.5 eV (20 to 35% of r²SCAN's mean gap), two each way, so a search can miss a lower form. In cells four times as large, relaxed again in r²SCAN at the lower cutoff and with no new search, 55 formation energies moved by 0.13 eV, and 39 levels by 0.12 (root mean squares; both about 9% of that gap). Those of charged added O, of two holes and of two trapped electrons moved by up to 0.5. At the same structures, 16 r²SCAN levels differed in VASP by 0.04 eV, and 47 formation energies by 0.08 (root mean squares; 3 and 6% of that gap). From each method's conduction edge, 27 two-electron levels of added O, and of N, F or Cl in an O's place, lay on average 0.60 eV higher in r²SCAN than in the RPA with G₀W₀'s edge, and 0.42 higher in HSE06 (20 and 14% of G₀W₀'s gap). DD-PBE0's and HISS's differed from the RPA's by 2 and 4% of it (root mean squares). No energy or level of this defect in an amorphous film was compared with a measurement, so those and their trends with composition are unchecked. We found no sound measured energy of a peroxide of In, Ga or Zn. In crystals, the enthalpies of making Li₂O₂, SrO₂ and BaO₂ from their metals' oxides and O₂ were compared with measured ones, at 298 K and with r²SCAN's harmonic modes. HSE06's were too high by 0.29 eV for each added O (a root mean square; 49% of their size), which misses our bar of 0.2 eV, DD-PBE0's by 49%, HISS's by 41% and r²SCAN's by 27%. HSE06's changes between metals were off by 17% of the measured changes, within our bar of 50%. HSE06's gap of amorphous InGaZnO₄ is 21% under measured ones, and DD-PBE0's and HISS's are 8 to 9% over."], "members": [{"member": "cell 1, site 133", "note": "Its charges' forms lie up to 2.4 Å apart.", "r²SCAN": 0.02, "HSE06": -0.02, "DD-PBE0": 0.0, "HISS": 0.06, "HSE06, relaxed": -0.06}, {"member": "cell 2, site 86", "note": "Its charges' forms lie up to 6.5 Å apart.", "r²SCAN": 0.84, "HSE06": 0.93, "DD-PBE0": 0.95, "HISS": 0.97, "HSE06, relaxed": 0.92}, {"member": "cell 3, site 118", "note": "Its defect led to a lower form of the cell.", "r²SCAN": -0.19, "HSE06": -0.09, "DD-PBE0": -0.05, "HISS": 0.1, "HSE06, relaxed": -0.11}, {"member": "cell 4, site 75", "note": "Its charges' forms lie up to 3.1 Å apart.", "r²SCAN": -0.3, "HSE06": -0.29, "DD-PBE0": -0.28, "HISS": -0.19, "HSE06, relaxed": -0.29}, {"member": "cell 5, site 86", "note": "Its charges' forms lie up to 4.8 Å apart.", "r²SCAN": 0.33, "HSE06": 0.29, "DD-PBE0": 0.27, "HISS": 0.19}, {"member": "cell 6, site 111", "r²SCAN": 0.37, "HSE06": 0.4, "DD-PBE0": 0.4, "HISS": 0.41, "HSE06, relaxed": 0.41}, {"member": "cell 7, site 95", "r²SCAN": 0.65, "HSE06": 0.75, "DD-PBE0": 0.76, "HISS": 0.84}, {"member": "cell 8, site 85", "note": "Its charges' forms lie up to 2.4 Å apart.", "r²SCAN": 0.85, "HSE06": 0.99, "DD-PBE0": 1.02, "HISS": 1.09, "HSE06, relaxed": 0.97}], "agreement": {"margin": 0.05, "all methods": {"on_each_member's_sign": {"agree": 6, "disagree": 2}, "on_each_pair's_order": {"agree": 25, "disagree": 0, "too_close_to_tell": 3}}, "HSE06 against r²SCAN": {"on_each_member's_sign": {"agree": 7, "disagree": 0, "too_close_to_tell": 1}, "on_each_pair's_order": {"agree": 26, "disagree": 0, "too_close_to_tell": 2}, "mean_difference": 0.0488, "mean_absolute_difference_as_percent_of_the_mean_size": 15.5, "mean_absolute_difference_in_changes_between_members_as_percent_of_their_mean_size": 15.1}, "DD-PBE0 against r²SCAN": {"on_each_member's_sign": {"agree": 6, "disagree": 0, "too_close_to_tell": 2}, "on_each_pair's_order": {"agree": 25, "disagree": 0, "too_close_to_tell": 3}, "mean_difference": 0.0625, "mean_absolute_difference_as_percent_of_the_mean_size": 18.6, "mean_absolute_difference_in_changes_between_members_as_percent_of_their_mean_size": 18.2}, "HISS against r²SCAN": {"on_each_member's_sign": {"agree": 6, "disagree": 1, "too_close_to_tell": 1}, "on_each_pair's_order": {"agree": 25, "disagree": 0, "too_close_to_tell": 3}, "mean_difference": 0.113, "mean_absolute_difference_as_percent_of_the_mean_size": 33.2, "mean_absolute_difference_in_changes_between_members_as_percent_of_their_mean_size": 29.6}, "HSE06, relaxed against r²SCAN": {"on_each_member's_sign": {"agree": 5, "disagree": 0, "too_close_to_tell": 1}, "on_each_pair's_order": {"agree": 13, "disagree": 0, "too_close_to_tell": 2}, "mean_difference": 0.0417, "mean_absolute_difference_as_percent_of_the_mean_size": 16.0, "mean_absolute_difference_in_changes_between_members_as_percent_of_their_mean_size": 13.6}}}, {"quantity": "the formation energy at charge 0, in eV", "methods_and_checks": ["Plane-wave PAW DFT in our DFT code, in periodic amorphous cells of about 72 metal atoms that a learned potential quenched and r²SCAN relaxed. r²SCAN found the structures, and the hybrids are single points there. DD-PBE0 has 1/ε∞ of exact exchange, and HISS is a double range-separated hybrid. Each site is an O that was chosen beside its cell's widest void. \"HSE06, relaxed\" is no single point, but has each structure converged again in HSE06. At each charge DFT relaxed starting structures about the site. Where a first round of those gave a form of the wanted sort, with an even number of electrons, a learned potential proposed more. The lowest form of that sort was taken, which needn't be the lowest in the cell. Where hops were searched, it then settled, step by step, into any lower minimum that it reaches with its charge kept, either over less than 0.2 eV or, if that minimum is no hop away, by a way no higher than its lowest hop. The film wasn't annealed about it. The two added O stay bonded: as a molecule at 0, a superoxide at −1 and a peroxide at −2. Unlike other even forms, the molecule was relaxed with spin, as a triplet, and has to keep at least 1.4 of its spin of 2 on its own atoms. Two separate added O may lie lower, and so may the charge −4, as two oxide ions. The first starts lay within about 3.5 Å of the chosen O, and were followed wherever they relaxed to. No dispersion correction was added, which would lower a molecule's energy in the film. Its turning and rattling are treated as harmonic vibrations, which is crude in a wide void. A formation energy has the Fermi level at the same method's conduction edge, counts O from ½O₂ at rest, and has Kumagai and Oba's correction for a charge's images. A level (q/q′) is the Fermi level at which those charges' lowest forms tie. Unless they say otherwise, levels are counted from the same method's conduction edge in the perfect cell, with its atoms at rest, so a positive one is in the band. The valence edge is that cell's highest filled level, and a level under it means that the holes would rather be in the band. Two charges' forms may lie at different places, and what is calculated from both then includes the energy of that move. A site that has no such form, as one that traps nothing, has no value. At 30 sites of ten such defects in three compositions, r²SCAN's search was repeated with up to twice the starts and other random shakes. Of their 55 forms, 51 kept their energy within 0.05 eV. The other four differed by 0.3 to 0.5 eV (20 to 35% of r²SCAN's mean gap), two each way, so a search can miss a lower form. In cells four times as large, relaxed again in r²SCAN at the lower cutoff and with no new search, 55 formation energies moved by 0.13 eV, and 39 levels by 0.12 (root mean squares; both about 9% of that gap). Those of charged added O, of two holes and of two trapped electrons moved by up to 0.5. At the same structures, 16 r²SCAN levels differed in VASP by 0.04 eV, and 47 formation energies by 0.08 (root mean squares; 3 and 6% of that gap). From each method's conduction edge, 27 two-electron levels of added O, and of N, F or Cl in an O's place, lay on average 0.60 eV higher in r²SCAN than in the RPA with G₀W₀'s edge, and 0.42 higher in HSE06 (20 and 14% of G₀W₀'s gap). DD-PBE0's and HISS's differed from the RPA's by 2 and 4% of it (root mean squares). No energy or level of this defect in an amorphous film was compared with a measurement, so those and their trends with composition are unchecked. We found no sound measured energy of a peroxide of In, Ga or Zn. In crystals, the enthalpies of making Li₂O₂, SrO₂ and BaO₂ from their metals' oxides and O₂ were compared with measured ones, at 298 K and with r²SCAN's harmonic modes. HSE06's were too high by 0.29 eV for each added O (a root mean square; 49% of their size), which misses our bar of 0.2 eV, DD-PBE0's by 49%, HISS's by 41% and r²SCAN's by 27%. HSE06's changes between metals were off by 17% of the measured changes, within our bar of 50%. HSE06's gap of amorphous InGaZnO₄ is 21% under measured ones, and DD-PBE0's and HISS's are 8 to 9% over."], "members": [{"member": "cell 1, site 133", "r²SCAN": -0.05, "HSE06": 0.24, "DD-PBE0": 0.23, "HISS": 0.19, "HSE06, relaxed": 0.24}, {"member": "cell 2, site 86", "r²SCAN": 0.66, "HSE06": 1.14, "DD-PBE0": 1.13, "HISS": 1.12, "HSE06, relaxed": 1.12}, {"member": "cell 3, site 118", "note": "Its defect led to a lower form of the cell.", "r²SCAN": 0.39, "HSE06": 0.78, "DD-PBE0": 0.76, "HISS": 0.67, "HSE06, relaxed": 0.77}, {"member": "cell 4, site 75", "r²SCAN": 0.21, "HSE06": 0.57, "DD-PBE0": 0.55, "HISS": 0.46, "HSE06, relaxed": 0.56}, {"member": "cell 5, site 86", "r²SCAN": 0.78, "HSE06": 1.35, "DD-PBE0": 1.34, "HISS": 1.3, "HSE06, relaxed": 1.31}, {"member": "cell 6, site 111", "r²SCAN": 1.12, "HSE06": 1.62, "DD-PBE0": 1.59, "HISS": 1.48, "HSE06, relaxed": 1.59}, {"member": "cell 7, site 95", "r²SCAN": 0.8, "HSE06": 1.22, "DD-PBE0": 1.17, "HISS": 1.03, "HSE06, relaxed": 1.21}, {"member": "cell 8, site 85", "r²SCAN": 0.79, "HSE06": 1.3, "DD-PBE0": 1.29, "HISS": 1.26, "HSE06, relaxed": 1.29}], "agreement": {"margin": 0.05, "all methods": {"on_each_member's_sign": {"agree": 7, "disagree": 0, "too_close_to_tell": 1}, "on_each_pair's_order": {"agree": 24, "disagree": 1, "too_close_to_tell": 3}}, "HSE06 against r²SCAN": {"on_each_member's_sign": {"agree": 7, "disagree": 0, "too_close_to_tell": 1}, "on_each_pair's_order": {"agree": 25, "disagree": 0, "too_close_to_tell": 3}, "mean_difference": 0.44, "mean_absolute_difference_as_percent_of_the_mean_size": 73.3, "mean_absolute_difference_in_changes_between_members_as_percent_of_their_mean_size": 24.9}, "DD-PBE0 against r²SCAN": {"on_each_member's_sign": {"agree": 7, "disagree": 0, "too_close_to_tell": 1}, "on_each_pair's_order": {"agree": 24, "disagree": 0, "too_close_to_tell": 4}, "mean_difference": 0.42, "mean_absolute_difference_as_percent_of_the_mean_size": 70.0, "mean_absolute_difference_in_changes_between_members_as_percent_of_their_mean_size": 25.4}, "HISS against r²SCAN": {"on_each_member's_sign": {"agree": 7, "disagree": 0, "too_close_to_tell": 1}, "on_each_pair's_order": {"agree": 24, "disagree": 1, "too_close_to_tell": 3}, "mean_difference": 0.351, "mean_absolute_difference_as_percent_of_the_mean_size": 58.5, "mean_absolute_difference_in_changes_between_members_as_percent_of_their_mean_size": 31.2}, "HSE06, relaxed against r²SCAN": {"on_each_member's_sign": {"agree": 7, "disagree": 0, "too_close_to_tell": 1}, "on_each_pair's_order": {"agree": 25, "disagree": 0, "too_close_to_tell": 3}, "mean_difference": 0.424, "mean_absolute_difference_as_percent_of_the_mean_size": 70.6, "mean_absolute_difference_in_changes_between_members_as_percent_of_their_mean_size": 22.1}}}, {"quantity": "the formation energy at charge −1, in eV", "methods_and_checks": ["Plane-wave PAW DFT in our DFT code, in periodic amorphous cells of about 72 metal atoms that a learned potential quenched and r²SCAN relaxed. r²SCAN found the structures, and the hybrids are single points there. DD-PBE0 has 1/ε∞ of exact exchange, and HISS is a double range-separated hybrid. Each site is an O that was chosen beside its cell's widest void. \"HSE06, relaxed\" is no single point, but has each structure converged again in HSE06. At each charge DFT relaxed starting structures about the site. Where a first round of those gave a form of the wanted sort, with an even number of electrons, a learned potential proposed more. The lowest form of that sort was taken, which needn't be the lowest in the cell. Where hops were searched, it then settled, step by step, into any lower minimum that it reaches with its charge kept, either over less than 0.2 eV or, if that minimum is no hop away, by a way no higher than its lowest hop. The film wasn't annealed about it. The two added O stay bonded: as a molecule at 0, a superoxide at −1 and a peroxide at −2. Unlike other even forms, the molecule was relaxed with spin, as a triplet, and has to keep at least 1.4 of its spin of 2 on its own atoms. Two separate added O may lie lower, and so may the charge −4, as two oxide ions. The first starts lay within about 3.5 Å of the chosen O, and were followed wherever they relaxed to. No dispersion correction was added, which would lower a molecule's energy in the film. Its turning and rattling are treated as harmonic vibrations, which is crude in a wide void. A formation energy has the Fermi level at the same method's conduction edge, counts O from ½O₂ at rest, and has Kumagai and Oba's correction for a charge's images. A level (q/q′) is the Fermi level at which those charges' lowest forms tie. Unless they say otherwise, levels are counted from the same method's conduction edge in the perfect cell, with its atoms at rest, so a positive one is in the band. The valence edge is that cell's highest filled level, and a level under it means that the holes would rather be in the band. Two charges' forms may lie at different places, and what is calculated from both then includes the energy of that move. A site that has no such form, as one that traps nothing, has no value. At 30 sites of ten such defects in three compositions, r²SCAN's search was repeated with up to twice the starts and other random shakes. Of their 55 forms, 51 kept their energy within 0.05 eV. The other four differed by 0.3 to 0.5 eV (20 to 35% of r²SCAN's mean gap), two each way, so a search can miss a lower form. In cells four times as large, relaxed again in r²SCAN at the lower cutoff and with no new search, 55 formation energies moved by 0.13 eV, and 39 levels by 0.12 (root mean squares; both about 9% of that gap). Those of charged added O, of two holes and of two trapped electrons moved by up to 0.5. At the same structures, 16 r²SCAN levels differed in VASP by 0.04 eV, and 47 formation energies by 0.08 (root mean squares; 3 and 6% of that gap). From each method's conduction edge, 27 two-electron levels of added O, and of N, F or Cl in an O's place, lay on average 0.60 eV higher in r²SCAN than in the RPA with G₀W₀'s edge, and 0.42 higher in HSE06 (20 and 14% of G₀W₀'s gap). DD-PBE0's and HISS's differed from the RPA's by 2 and 4% of it (root mean squares). No energy or level of this defect in an amorphous film was compared with a measurement, so those and their trends with composition are unchecked. We found no sound measured energy of a peroxide of In, Ga or Zn. In crystals, the enthalpies of making Li₂O₂, SrO₂ and BaO₂ from their metals' oxides and O₂ were compared with measured ones, at 298 K and with r²SCAN's harmonic modes. HSE06's were too high by 0.29 eV for each added O (a root mean square; 49% of their size), which misses our bar of 0.2 eV, DD-PBE0's by 49%, HISS's by 41% and r²SCAN's by 27%. HSE06's changes between metals were off by 17% of the measured changes, within our bar of 50%. HSE06's gap of amorphous InGaZnO₄ is 21% under measured ones, and DD-PBE0's and HISS's are 8 to 9% over."], "members": [{"member": "cell 1, site 133", "r²SCAN": -0.35, "HSE06": -0.13, "DD-PBE0": -0.56, "HISS": -0.67, "HSE06, relaxed": -0.18}, {"member": "cell 2, site 86", "r²SCAN": -0.14, "HSE06": 0.08, "DD-PBE0": -0.37, "HISS": -0.49, "HSE06, relaxed": 0.04}, {"member": "cell 3, site 118", "note": "Its defect led to a lower form of the cell.", "r²SCAN": -0.07, "HSE06": 0.14, "DD-PBE0": -0.29, "HISS": -0.41, "HSE06, relaxed": 0.1}, {"member": "cell 4, site 75", "r²SCAN": 0.18, "HSE06": 0.39, "DD-PBE0": -0.04, "HISS": -0.16, "HSE06, relaxed": 0.35}, {"member": "cell 5, site 86", "r²SCAN": 0.1, "HSE06": 0.42, "DD-PBE0": 0.0, "HISS": -0.06}, {"member": "cell 6, site 111", "r²SCAN": 0.59, "HSE06": 0.8, "DD-PBE0": 0.35, "HISS": 0.15, "HSE06, relaxed": 0.74}, {"member": "cell 7, site 95", "r²SCAN": 0.05, "HSE06": 0.22, "DD-PBE0": -0.22, "HISS": -0.41, "HSE06, relaxed": 0.17}, {"member": "cell 8, site 85", "r²SCAN": -0.16, "HSE06": 0.04, "DD-PBE0": -0.4, "HISS": -0.51, "HSE06, relaxed": 0.0}], "agreement": {"margin": 0.05, "all methods": {"on_each_member's_sign": {"agree": 2, "disagree": 5, "too_close_to_tell": 1}, "on_each_pair's_order": {"agree": 24, "disagree": 1, "too_close_to_tell": 3}}, "HSE06 against r²SCAN": {"on_each_member's_sign": {"agree": 4, "disagree": 2, "too_close_to_tell": 2}, "on_each_pair's_order": {"agree": 25, "disagree": 0, "too_close_to_tell": 3}, "mean_difference": 0.22, "mean_absolute_difference_as_percent_of_the_mean_size": 107.3, "mean_absolute_difference_in_changes_between_members_as_percent_of_their_mean_size": 12.9}, "DD-PBE0 against r²SCAN": {"on_each_member's_sign": {"agree": 5, "disagree": 0, "too_close_to_tell": 3}, "on_each_pair's_order": {"agree": 25, "disagree": 0, "too_close_to_tell": 3}, "mean_difference": -0.216, "mean_absolute_difference_as_percent_of_the_mean_size": 105.5, "mean_absolute_difference_in_changes_between_members_as_percent_of_their_mean_size": 15.5}, "HISS against r²SCAN": {"on_each_member's_sign": {"agree": 5, "disagree": 2, "too_close_to_tell": 1}, "on_each_pair's_order": {"agree": 24, "disagree": 1, "too_close_to_tell": 3}, "mean_difference": -0.345, "mean_absolute_difference_as_percent_of_the_mean_size": 168.3, "mean_absolute_difference_in_changes_between_members_as_percent_of_their_mean_size": 30.0}, "HSE06, relaxed against r²SCAN": {"on_each_member's_sign": {"agree": 3, "disagree": 1, "too_close_to_tell": 3}, "on_each_pair's_order": {"agree": 20, "disagree": 0, "too_close_to_tell": 1}, "mean_difference": 0.16, "mean_absolute_difference_as_percent_of_the_mean_size": 72.7, "mean_absolute_difference_in_changes_between_members_as_percent_of_their_mean_size": 6.2}}}, {"quantity": "the formation energy at charge −2, in eV", "methods_and_checks": ["Plane-wave PAW DFT in our DFT code, in periodic amorphous cells of about 72 metal atoms that a learned potential quenched and r²SCAN relaxed. r²SCAN found the structures, and the hybrids are single points there. DD-PBE0 has 1/ε∞ of exact exchange, and HISS is a double range-separated hybrid. Each site is an O that was chosen beside its cell's widest void. \"HSE06, relaxed\" is no single point, but has each structure converged again in HSE06. At each charge DFT relaxed starting structures about the site. Where a first round of those gave a form of the wanted sort, with an even number of electrons, a learned potential proposed more. The lowest form of that sort was taken, which needn't be the lowest in the cell. Where hops were searched, it then settled, step by step, into any lower minimum that it reaches with its charge kept, either over less than 0.2 eV or, if that minimum is no hop away, by a way no higher than its lowest hop. The film wasn't annealed about it. The two added O stay bonded: as a molecule at 0, a superoxide at −1 and a peroxide at −2. Unlike other even forms, the molecule was relaxed with spin, as a triplet, and has to keep at least 1.4 of its spin of 2 on its own atoms. Two separate added O may lie lower, and so may the charge −4, as two oxide ions. The first starts lay within about 3.5 Å of the chosen O, and were followed wherever they relaxed to. No dispersion correction was added, which would lower a molecule's energy in the film. Its turning and rattling are treated as harmonic vibrations, which is crude in a wide void. A formation energy has the Fermi level at the same method's conduction edge, counts O from ½O₂ at rest, and has Kumagai and Oba's correction for a charge's images. A level (q/q′) is the Fermi level at which those charges' lowest forms tie. Unless they say otherwise, levels are counted from the same method's conduction edge in the perfect cell, with its atoms at rest, so a positive one is in the band. The valence edge is that cell's highest filled level, and a level under it means that the holes would rather be in the band. Two charges' forms may lie at different places, and what is calculated from both then includes the energy of that move. A site that has no such form, as one that traps nothing, has no value. At 30 sites of ten such defects in three compositions, r²SCAN's search was repeated with up to twice the starts and other random shakes. Of their 55 forms, 51 kept their energy within 0.05 eV. The other four differed by 0.3 to 0.5 eV (20 to 35% of r²SCAN's mean gap), two each way, so a search can miss a lower form. In cells four times as large, relaxed again in r²SCAN at the lower cutoff and with no new search, 55 formation energies moved by 0.13 eV, and 39 levels by 0.12 (root mean squares; both about 9% of that gap). Those of charged added O, of two holes and of two trapped electrons moved by up to 0.5. At the same structures, 16 r²SCAN levels differed in VASP by 0.04 eV, and 47 formation energies by 0.08 (root mean squares; 3 and 6% of that gap). From each method's conduction edge, 27 two-electron levels of added O, and of N, F or Cl in an O's place, lay on average 0.60 eV higher in r²SCAN than in the RPA with G₀W₀'s edge, and 0.42 higher in HSE06 (20 and 14% of G₀W₀'s gap). DD-PBE0's and HISS's differed from the RPA's by 2 and 4% of it (root mean squares). No energy or level of this defect in an amorphous film was compared with a measurement, so those and their trends with composition are unchecked. We found no sound measured energy of a peroxide of In, Ga or Zn. In crystals, the enthalpies of making Li₂O₂, SrO₂ and BaO₂ from their metals' oxides and O₂ were compared with measured ones, at 298 K and with r²SCAN's harmonic modes. HSE06's were too high by 0.29 eV for each added O (a root mean square; 49% of their size), which misses our bar of 0.2 eV, DD-PBE0's by 49%, HISS's by 41% and r²SCAN's by 27%. HSE06's changes between metals were off by 17% of the measured changes, within our bar of 50%. HSE06's gap of amorphous InGaZnO₄ is 21% under measured ones, and DD-PBE0's and HISS's are 8 to 9% over."], "members": [{"member": "cell 1, site 133", "r²SCAN": -0.63, "HSE06": -0.52, "DD-PBE0": -1.35, "HISS": -1.48, "HSE06, relaxed": -0.65}, {"member": "cell 2, site 86", "r²SCAN": -0.09, "HSE06": -0.06, "DD-PBE0": -0.91, "HISS": -1.14, "HSE06, relaxed": -0.12}, {"member": "cell 3, site 118", "note": "Its defect led to a lower form of the cell.", "r²SCAN": -0.73, "HSE06": -0.59, "DD-PBE0": -1.4, "HISS": -1.38, "HSE06, relaxed": -0.68}, {"member": "cell 4, site 75", "r²SCAN": -0.14, "HSE06": -0.08, "DD-PBE0": -0.91, "HISS": -0.97, "HSE06, relaxed": -0.15}, {"member": "cell 5, site 86", "r²SCAN": -0.25, "HSE06": -0.22, "DD-PBE0": -1.07, "HISS": -1.22, "HSE06, relaxed": -0.31}, {"member": "cell 6, site 111", "r²SCAN": 0.42, "HSE06": 0.38, "DD-PBE0": -0.48, "HISS": -0.76, "HSE06, relaxed": 0.3}, {"member": "cell 7, site 95", "r²SCAN": -0.05, "HSE06": -0.03, "DD-PBE0": -0.86, "HISS": -1.0}, {"member": "cell 8, site 85", "r²SCAN": -0.26, "HSE06": -0.24, "DD-PBE0": -1.07, "HISS": -1.19, "HSE06, relaxed": -0.32}], "agreement": {"margin": 0.05, "all methods": {"on_each_member's_sign": {"agree": 6, "disagree": 1, "too_close_to_tell": 1}, "on_each_pair's_order": {"agree": 22, "disagree": 1, "too_close_to_tell": 5}}, "HSE06 against r²SCAN": {"on_each_member's_sign": {"agree": 7, "disagree": 0, "too_close_to_tell": 1}, "on_each_pair's_order": {"agree": 24, "disagree": 0, "too_close_to_tell": 4}, "mean_difference": 0.0463, "mean_absolute_difference_as_percent_of_the_mean_size": 17.5, "mean_absolute_difference_in_changes_between_members_as_percent_of_their_mean_size": 15.8}, "DD-PBE0 against r²SCAN": {"on_each_member's_sign": {"agree": 6, "disagree": 1, "too_close_to_tell": 1}, "on_each_pair's_order": {"agree": 23, "disagree": 0, "too_close_to_tell": 5}, "mean_difference": -0.79, "mean_absolute_difference_as_percent_of_the_mean_size": 245.9, "mean_absolute_difference_in_changes_between_members_as_percent_of_their_mean_size": 19.5}, "HISS against r²SCAN": {"on_each_member's_sign": {"agree": 6, "disagree": 1, "too_close_to_tell": 1}, "on_each_pair's_order": {"agree": 22, "disagree": 1, "too_close_to_tell": 5}, "mean_difference": -0.926, "mean_absolute_difference_as_percent_of_the_mean_size": 288.3, "mean_absolute_difference_in_changes_between_members_as_percent_of_their_mean_size": 44.9}, "HSE06, relaxed against r²SCAN": {"on_each_member's_sign": {"agree": 7, "disagree": 0}, "on_each_pair's_order": {"agree": 18, "disagree": 0, "too_close_to_tell": 3}, "mean_difference": -0.0357, "mean_absolute_difference_as_percent_of_the_mean_size": 13.9, "mean_absolute_difference_in_changes_between_members_as_percent_of_their_mean_size": 14.0}}}]}